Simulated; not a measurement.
{"formula": "Sc2S3", "space_group": "Fddd", "property": "lattice thermal conductivity", "of": {"temperature_K": 300}, "method": {"name": "the phonons' Boltzmann equation with three-phonon, four-phonon and isotope scattering, and wave-like tunnelling between branches, on forces from r²SCAN", "program": "The DFT code, phono3py 4.13 and FourPhonon 1.3, with our own scripts for the force constants", "known_error": "In our test of r²SCAN near 300 K on 44 crystals that are bonded in three dimensions, it lay typically 13% above single crystals' measured values and 50% above polycrystals', and one in ten was off by a factor of 2."}, "notes": ["The conductivity is a mean over directions, for the perfect lattice as it is at 0 K, whether or not that survives to this temperature.", "The force constants were fitted to the forces in 70 randomly displaced supercells, with Born charges found by perturbation theory with r²SCAN.", "The strongest bonds set the cubic forces' share, which says little of a loosely held atom.", "The carriers' medians are weighted by the heat that each mode carries, and that of the free path needn't be the product of the other two. These medians follow whichever modes still carry the heat, so more scattering can raise them.", "Branches are counted from the lowest at each wavevector.", "The phonons' mesh has 300 wavevectors, and a listed mode's share of the heat is that of all its equivalent wavevectors together. The modes nearest Γ also stand for the longer waves that the mesh misses, so their shares, and those of the lowest frequencies, depend on the mesh.", "Tunnelling between branches is in the conductivity, and is left out of the shares of the heat and of the medians. Tunnelling isn't calculated again for any figure in grains, with one isotope or without four-phonon scattering.", "The grains' walls are taken to scatter every phonon.", "Wavevectors q are in the reciprocal axes of the conventional cell.", "The remaining notes are on the crystal's structure and ground state.", "The gap in r²SCAN is typically 20 to 30% too narrow, by our tests."], "values": {"conductivity_W_per_m_K": 5.1, "conductivity_by_axis_W_per_m_K": {"a": 5.3, "b": 5.2, "c": 5.0}, "isotopically_pure_conductivity_W_per_m_K": 5.2, "conductivity_in_100_nm_grains_W_per_m_K": 3.1, "lattice_thermal_diffusivity_mm2_per_s": 3.0, "isochoric_heat_capacity_MJ_per_m3_K": 1.74, "heat_carriers": {"median_free_path_nm": 57, "median_speed_km_per_s": 3.3, "median_lifetime_ps": 13, "percent_of_heat_capacity_that_carries_half_the_heat": 0.69}, "frequency_below_which_heat_is_carried_cm-1": {"50%": 63, "90%": 152}, "percent_of_heat_by_frequency_cm-1": {"0 to 25": 12, "25 to 50": 26, "50 to 75": 29, "75 to 100": 14, "100 to 125": 5, "125 to 150": 4, "150 to 175": 3, "175 to 200": 2, "200 to 225": 0, "over 225": 5}, "percent_of_heat_by_branch": {"1": 32, "2": 20, "3": 21, "4": 5, "5": 6, "6": 2, "7 to 60": 14}, "modes_that_carry_the_most_heat": [{"branch": 1, "at": "q = (0, 1/5, 0)", "equivalent_wavevectors": 2, "frequency_cm-1": 22, "speed_km_per_s": 3.4, "lifetime_ps": 140, "percent_of_heat": 3.7}, {"branch": 1, "at": "q = (0, 0, 1/3)", "equivalent_wavevectors": 2, "frequency_cm-1": 18, "speed_km_per_s": 3.5, "lifetime_ps": 200, "percent_of_heat": 3.6}, {"branch": 2, "at": "q = (0, 1/5, 0)", "equivalent_wavevectors": 2, "frequency_cm-1": 24, "speed_km_per_s": 3.6, "lifetime_ps": 130, "percent_of_heat": 3.6}, {"branch": 1, "at": "q = (1/5, 0, 1/3)", "equivalent_wavevectors": 4, "frequency_cm-1": 37, "speed_km_per_s": 3.4, "lifetime_ps": 58, "percent_of_heat": 3.3}, {"branch": 1, "at": "q = (1/5, 0, 0)", "equivalent_wavevectors": 2, "frequency_cm-1": 33, "speed_km_per_s": 3.6, "lifetime_ps": 69, "percent_of_heat": 2.9}, {"branch": 3, "at": "q = (1/5, 0, 0)", "equivalent_wavevectors": 2, "frequency_cm-1": 52, "speed_km_per_s": 5.4, "lifetime_ps": 29, "percent_of_heat": 2.8}, {"branch": 3, "at": "q = (1/5, 1/5, 1/3)", "equivalent_wavevectors": 8, "frequency_cm-1": 73, "speed_km_per_s": 5.4, "lifetime_ps": 12, "percent_of_heat": 2.8}, {"branch": 3, "at": "q = (1/5, 1/5, 0)", "equivalent_wavevectors": 4, "frequency_cm-1": 66, "speed_km_per_s": 5.4, "lifetime_ps": 20, "percent_of_heat": 2.7}], "heat_capacity_weighted_anharmonic_linewidth_percent_of_frequency": 1.2, "cubic_forces_at_classical_thermal_displacements_percent_of_harmonic": 17, "four_phonon_percent_of_heat_carrying_phonons_scattering": 4, "tunnelling_percent_of_conductivity": 7}, "structure": {"origin_choice": 2, "cell": {"a": 7.413, "b": 10.42, "c": 22.12}, "sites": [["Sc", "16g", 0.125, 0.125, 0.0414], ["Sc", "16g", 0.125, 0.125, 0.3774], ["S", "16e", 0.3653, 0.125, 0.125], ["S", "32h", 0.1166, 0.3702, 0.2056]], "relaxed_in": "r²SCAN", "starting_structure": "a calculated one from the Materials Project"}, "ground_state": {"method": "r²SCAN", "program": "dft", "energy_above_hull_meV_per_atom": 0, "magnetic_order": "none"}, "notes_on_the_results": {"notes": ["The conductivity would be 4% higher without four-phonon scattering, and 4% higher in the relaxation-time approximation.", "Our own correction for the longest sound waves, which phono3py's mesh samples poorly, gives 15% of the conductivity.", "A separate calculation of its harmonic spectrum, by frozen waves, found no imaginary mode at its own wavevectors."]}, "run_times": {"this_property": ["Drawing of randomly displaced supercells: 2 s on 4 vCPUs (AMD EPYC).", "r²SCAN single point, 74 runs: from 10 s (60 atoms, 6 k-points) to 1.7 min (100 atoms, 6 k-points) on 16 vCPUs, summing to 42 min.", "r²SCAN DFPT permittivity and Born charges with their ground state (20 atoms, 48 k-points, 256-point k-mesh for the field's response in a reduced basis): 6.8 min on 16 vCPUs (Intel Xeon).", "phono3py and FourPhonon, phonon Boltzmann transport with three-phonon scattering and randomly sampled four-phonon processes, after a fit of force constants to given forces (20 atoms, 300 three-phonon q-points): 3.5 min on 16 vCPUs (AMD EPYC).", "Together these used 14 vCPU-hours."]}}